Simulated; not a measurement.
{"formula": "V2RuIr", "space_group": "Amm2", "property": "magnetic ground state among collinear orders", "method": {"name": "r²SCAN", "program": "dft", "known_error": "On metals of V to Ni other than oxides and halides in our tests, it told rightly whether a magnet has a net moment or is an antiferromagnet in 82 of 96, made strong magnets' net moments 14% too large on average, and gave moments to 13 of 22 that have no magnetic order. Its competing phases and elements may have used any of our builds. Put on one zero, their energies agreed within 0.13 meV per atom in nine of ten, but about one magnetic run in fifty ended in another state."}, "notes": ["The moments are spins alone, and a site's is that within a sphere whose radius is about 0.4 of its atom's shortest bond.", "A label such as V1 counts that element's sites, in the structure's order.", "The values with spin–orbit coupling rest on a further run, with no atom moved and the spins started along c. All the others leave it out.", "Plain r²SCAN's moments in the antiferromagnetic metals that we tested were about right where the measured ones are large, but 1 to 2 μB too high where those are about 2 μB or less. Plain r²SCAN also gives moments, small or large, to many metals that have no magnetic order."], "caution": "Some of these results are doubtful; see the notes after them.", "structure": {"cell": {"a": 4.093, "b": 6.736, "c": 7.882}, "sites": [["V", "2a", 0, 0, 0], ["V", "2a", 0, 0, 0.4391], ["V", "2b", 0.5, 0, 0.1908], ["V", "2b", 0.5, 0, 0.7548], ["Ru", "4d", 0, 0.2221, 0.722], ["Ir", "4e", 0.5, 0.2189, 0.4732]], "relaxed_in": "r²SCAN", "starting_structure": "a calculated one from the Open Quantum Materials Database"}, "values": {"magnetic_order": "antiferromagnetic", "kind_of_order_is_decided_in_this_method": true, "net_moment_μB_per_formula_unit": 0.0, "site_moments_μB": {"V1": [0.76, -0.76], "Ru": [0.05, -0.05]}, "with_spin_orbit": {"sizes_of_spin_moments_μB": {"V": {"from": 0.0, "to": 0.73}}}, "without_it_on_the_same_k_points": {"sizes_of_spin_moments_μB": {"V": {"from": 0.0, "to": 0.75}}}, "list_of_orders": [{"order": "the ground state's order (spins opposed in all of the V1–V1 pairs at 4.08 Å and none at 5.19 Å)", "energy_meV_per_magnetic_atom": -1.4}, {"order": "spins opposed in all of the V1–V3 pairs at 2.55 Å, none of the V1–V1 pairs at 4.08 Å, all of the V1–V3 pairs at 4.63 Å and none of the V1–V1 pairs at 5.19 Å (0.4 to 0.7 μB on V)", "energy_meV_per_magnetic_atom": 0}, {"order": "parallel spins", "energy_meV_per_magnetic_atom": 6.5}]}, "ground_state": {"method": "r²SCAN", "program": "dft", "energy_above_hull_meV_per_atom": 18}, "notes_on_the_results": {"notes": ["By their coarse meshes of k-points, the list's energies can be several meV off.", "Spins are opposed in all of the V1–V1 pairs at 4.09 Å and in none at 5.18 Å. The spins form alternating (100) layers, 4.1 Å apart.", "This is the lowest state found from 15 collinear starts. The list's distances and energies, per magnetic atom, are from rougher runs with fewer k-points, on the structure relaxed from parallel spins. With the two compared states relaxed and with the full k-points, this state lies 4.0 meV per magnetic atom below the state that parallel spins led to. Some spins of a parallel start turned over by themselves, so there is no relaxed parallel state to compare with. The list leaves out further states, from +11.0 up. The atoms that count as magnetic here are 1/4 of the V."]}}